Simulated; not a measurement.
{"formula": "YbZr4S8", "space_group": "R-3m", "property": "orbital make-up of the electronic states", "method": {"name": "r²SCAN, with Löwdin's projections of the states", "program": "our DFT code", "known_error": "In our tests on 61 crystals, our DFT code and VASP agreed within 0.05 eV on a centre and 1 point on a share nine times in ten, but another choice of orbitals often changes a share by 10 to 60% of itself, and typically moves a centre by 0.1 eV, or by 0.3 for an early metal's d and 0.7 for a metal's p."}, "notes": ["Our DFT code projects the states on free atoms' orbitals, made orthogonal by Löwdin's method, and our own script averages over energy, so counts and shares are approximate.", "A shell's centre is the mean energy of the middle 80% of its filled states, over all its element's atoms, and its marks are the means around their 10% and 90% points. Its count includes its share of the bonds, so a formally empty shell has one too.", "Energies are from the Fermi level, and states are counted down to −12 eV, or −17 for Yb 5d, Zr 4d and S 3p. A shell may have gaps between its marks, so its centre is a mean and needn't be a level. Weight in a distant band can pull a mark far out, and the centre too.", "Densities of states are of both spins, and are converged to about 5%, except beside narrow peaks and in dips. Those at the Fermi level are averaged over about 0.1 eV, so beside a steep edge they take in its tail.", "The rest of the states lies in shells that aren't named, such as most elements' outer s, or in no orbital, as between the atoms. Most metals' empty p shells aren't projected on, so their neighbours' counts and shares take in part of that weight.", "The d shell of Yb is wide enough to take in part of the neighbours' states, so its weight in the filled states and at the Fermi level can be too high.", "These states are calculated without spin–orbit coupling, which would split Yb 4f.", "The remaining notes are on the crystal's structure and ground state.", "r²SCAN binds trivalent Yb too weakly, by about 0.6 eV for each Yb atom beyond its usual error, and divalent YbCl₂ by 0.4, in our tests against measurement. It also puts Yb's filled 4f levels too high, which narrows the gap of a compound of divalent Yb or closes it."], "structure": {"cell": {"a": 7.305, "c": 19.205}, "sites": [["Yb", "3a", 0, 0, 0], ["Zr", "3b", 0, 0, 0.5], ["Zr", "9d", 0.5, 0, 0.5], ["S", "6c", 0, 0, 0.2425], ["S", "18h", 0.1651, 0.8349, 0.579]], "relaxed_in": "r²SCAN", "starting_structure": "a guess, made by putting other elements into another crystal's structure, and relaxing or resizing it with learned potentials"}, "values": {"filled_shells": {"Yb 5d": {"electrons_per_atom": 1.8, "centre_eV": null, "lower_mark_eV": null, "upper_mark_eV": -1.9}, "Yb 4f": {"electrons_per_atom": 13.7, "centre_eV": -0.52, "lower_mark_eV": -0.6, "upper_mark_eV": -0.4}, "Zr 4d": {"electrons_per_atom": 2.7, "centre_eV": null, "lower_mark_eV": null, "upper_mark_eV": -0.7}, "S 3p": {"electrons_per_atom": 4.6, "centre_eV": -4.09, "lower_mark_eV": -5.5, "upper_mark_eV": -2.6}}, "states_at_the_fermi_level_per_eV_per_atom": 0.39, "mean_states_per_eV_per_atom_in_ranges_from_the_fermi_level": {"−1.5 to 0 eV": 0.82, "−0.3 to 0 eV": 0.35, "0 to 0.3 eV": 0.44, "0 to 1.5 eV": 0.53}, "shares_at_the_fermi_level_percent": {"Zr 4d": 59, "Yb 4f": 16, "S 3p": 15, "Yb 5d": 4, "the rest": 5}, "states_at_the_fermi_level_per_eV_per_atom_of_its_element": {"Yb 5d": 0.2, "Yb 4f": 0.82, "Zr 4d": 0.75, "S 3p": 0.097}}, "ground_state": {"method": "r²SCAN", "program": "our DFT code", "energy_above_hull_meV_per_atom": 0, "magnetic_order": "none"}, "notes_on_the_results": {"notes": ["Part of Yb 5d lies far down, among the s bands, which pull its lower mark down to −14.0 eV, and can pull its centre too, which comes out at −6.61 eV, so neither is given as a value.", "Part of Zr 4d lies far down, among the s bands, which pull its lower mark down to −10.5 eV, and can pull its centre too, which comes out at −4.32 eV, so neither is given as a value.", "Within 1.5 eV of the Fermi level the density of states, per eV and atom and averaged over about 0.1 eV, is highest (4.80) at −0.55 eV. It stays above half of that from −0.62 to −0.43 eV. Unaveraged, it is under 0.002, as in a gap or a very light band, from about −1.88 to −0.93 eV."]}, "run_times": {"this_property": ["Our DFT code, r²SCAN single point with density of states (13 atoms, 6×6×6 k-mesh, 11×11×11 k-mesh for the density of states): 18 s on 16 vCPUs (AMD EPYC)."]}}